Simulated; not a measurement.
{"material": "Hf0.5Zr0.5O2 with La on 12.5% of the cation sites, Ce on 6.25% of the cation sites and compensating vacancies on 3.12% of the O sites, stress-free", "series": ["Hf0.5Zr0.5O2 with 4 X on cation sites, 2 Ce on cation sites and 2 anion vacancies, in a cell of 32 formula units, stress-free: the element X changes", "Hf0.5Zr0.5O2 with 4 La on cation sites, 2 X on cation sites and 2 anion vacancies, in a cell of 32 formula units, stress-free: the element X changes", "Hf0.5Zr0.5O2 with 2n La on cation sites, n Ce on cation sites and n anion vacancies, in a cell of 32 formula units, stress-free: the number n changes", "Fluorite oxides with 4 La on cation sites, 2 Ce on cation sites and 2 anion vacancies, in a cell of 32 formula units, stress-free: the host changes"], "method": "Plane-wave PAW DFT in our DFT code, with static nuclei, in a neutral periodic cell of 32 formula units, Hf13Zr13La4Ce2O62. Structures were searched with the learned potential PET-MAD, which also proposed the steps, and relaxed on r²SCAN+rVV10's forces at the k-point (¼, ¼, ¼). Values in r²SCAN, PBEsol and LDA are each relaxed again in that functional, on its own lattice, and HSE06's are single points on the r²SCAN+rVV10 structures. Energies, gaps and charges are taken on four k-points that include Γ, after a search for lower electronic states, which also tries spin in the main method, and in the others if the gap is narrow. A gap is between the last filled and the first empty level there, a defect's included. The smooth cutoff is centred at 570 eV, or 510 eV in HSE06. The cell's edges are free and its angles held, but for the monoclinic phase's own. The polar phase's long axis is a, its polar and spacer layers alternate along b, and its polar axis is c. Space groups are those of the pure oxides. Each phase was tested for a plateau by relaxing its atoms further, towards 0.001 eV/Å, and then its cell if they moved, and any fall of over 0.5 meV per formula unit was kept. The cations are in one fixed quasi-random arrangement. Coordinations are Hoppe's effective ones, with their weighted bond lengths. PET-MAD tried each compensating vacancy or guest anion on each site in turn, separately in each stress-free phase. With several such vacancies that reaches only a few of their arrangements, so a phase's lowest one may lie several to tens of meV per formula unit under the one that is given. The search for the tetragonal phase leans against forms in which Hf and Zr lose their eighth bond, and of two searches for a sevenfold phase, one that keeps it whole is preferred to one that half collapses. Two cells' levels are lined up by the mean electrostatic potential at their O atoms. There is no vibrational, surface or interface energy.", "known_errors": ["The checks against measurements give mean differences, for r²SCAN+rVV10 unless another method is named. Our marks were set beforehand. A value's is in brackets, and changes between compositions or stresses have to be within 50% of their size, with 80% going the right way.", "The polar phase's lattice constants, against measured ones of HfO2 with Ce, Y or Zr and of ZrO2: 0.6% off on 16 values (mark 1%). This met our marks.", "The HSE06 gap, against a film of Hf0.5Zr0.5O2: 6% too high on 1 value (mark 10%). This met our marks.", "The tetragonal phase's energy over the monoclinic's at 0 K, against the heats of that change in hot HfO2 and ZrO2: 28% too high on 2 values (mark 30%); the change is 98% off. This missed our marks.", "Whether the dopants with which one lab found a high remanent polarisation (Y, La, Sr, Ba, Nd, Sm and Er) favour polar over monoclinic HfO2, at 6.25%, more than those with a low one (Al, Ga, In, Mg, Co and Ni): 42 of 42 pairs go the right way. This met our marks. The order within either group wasn't tested.", "Which way HfO2's phases move with more Y, Sr, Ba, Mg or Ce, against experiment: 5 of 6 go the right way. This met our marks. The wrong one is Mg's.", "Other dopants weren't checked, nor the effects of vacancies or strain.", "VASP's r²SCAN+rVV10 differs by 6% on 23 energies (of 36 meV per formula unit on average).", "In undoped crystals, on 33 energies (of 47 meV per formula unit on average), the differences from the RPA are 6% for r²SCAN+rVV10, 33% for r²SCAN, 13% for PBEsol, 35% for LDA and 50% for HSE06.", "A doped cell's stress-free phases are searched twice, the second time harder. So a lower form may remain.", "Another quasi-random arrangement of the dopants changed 84 energies between phases by 24% on average, and 28 meV per formula unit at most."], "doubts": ["Some of these results are doubtful; see the notes after them."], "energy_over_the_polar_phase_meV_per_formula_unit": {"monoclinic (P2₁/c)": {"r²SCAN+rVV10": 40.9, "r²SCAN": 25.0, "PBEsol": 25.5, "LDA": 42.9, "HSE06": 15.5, "methods_agree_on_the_sign": "yes"}, "antipolar orthorhombic (Pbca)": {"r²SCAN+rVV10": 4.4, "r²SCAN": 6.2, "PBEsol": 4.5, "LDA": 2.8, "HSE06": 9.0, "methods_agree_on_the_sign": "yes"}, "tetragonal (P4₂/nmc)": {"r²SCAN+rVV10": -12.9, "r²SCAN": -9.2, "PBEsol": -13.3, "LDA": -24.0, "HSE06": -7.4, "methods_agree_on_the_sign": "yes"}}, "lowest_of_these": {"r²SCAN+rVV10": "tetragonal", "r²SCAN": "tetragonal", "PBEsol": "tetragonal", "LDA": "tetragonal", "HSE06": "tetragonal"}, "r²SCAN+rVV10_over_the_polar_phase_in_two_other_quasi_random_arrangements_searched_once_meV_per_formula_unit": [{"monoclinic": 4.9, "antipolar": 7.7, "tetragonal": -51.0}, {"monoclinic": 5.1, "antipolar": 6.7, "tetragonal": -47.0}], "changes": {"from": "Hf0.5Zr0.5O2, stress-free", "the monoclinic (P2₁/c) phase's energy over the polar phase's, in meV per formula unit": {"r²SCAN+rVV10": 79.8, "r²SCAN": 80.7, "PBEsol": 81.9, "LDA": 87.1, "HSE06": 81.1, "methods_agree_on_the_sign": "yes"}, "the antipolar orthorhombic (Pbca) phase's energy over the polar phase's, in meV per formula unit": {"r²SCAN+rVV10": 21.2, "r²SCAN": 19.2, "PBEsol": 18.5, "LDA": 18.7, "HSE06": 19.5, "methods_agree_on_the_sign": "yes"}, "the tetragonal (P4₂/nmc) phase's energy over the polar phase's, in meV per formula unit": {"r²SCAN+rVV10": -66.8, "r²SCAN": -65.6, "PBEsol": -63.8, "LDA": -63.2, "HSE06": -61.6, "methods_agree_on_the_sign": "yes"}, "the polar phase's gap, in eV": {"r²SCAN+rVV10": -2.62, "r²SCAN": -2.65, "PBEsol": -2.3, "LDA": -2.29, "HSE06": -2.3, "methods_agree_on_the_sign": "yes"}, "the polar phase's last filled and first empty levels, in eV": {"HSE06": [0.09, -2.21]}}, "phases": {"polar orthorhombic (Pca2₁)": {"search": "PET-MAD relaxed 355 starts, of which 178 kept this phase, and r²SCAN+rVV10 refined 5.", "r²SCAN+rVV10": {"a_b_c_A": [5.277, 5.169, 5.173], "volume_per_cation_site_A3": 35.27, "by_element": {"La": {"coordination": 7.1, "bond_A": 2.425, "bader_charge_e": 2.15}, "Hf": {"coordination": 6.6, "bond_A": 2.136, "bader_charge_e": 2.72}, "Zr": {"coordination": 6.4, "bond_A": 2.139, "bader_charge_e": 2.68}, "Ce": {"coordination": 7.4, "bond_A": 2.324, "bader_charge_e": 2.4}, "O": {"coordination": 3.3, "bond_A": 2.162, "bader_charge_e": -1.35}}, "mean_anion_shifts_from_fluorite_A": {"tetragonal_along_a": 0.271, "polar_along_c": 0.182, "antipolar_along_c": 0.194}, "rms_shift_from_the_pure_phase_A": 0.32}, "r²SCAN": {"a_b_c_A": [5.295, 5.181, 5.186]}, "PBEsol": {"a_b_c_A": [5.263, 5.16, 5.163]}, "LDA": {"a_b_c_A": [5.215, 5.121, 5.123]}, "gap_eV": {"r²SCAN+rVV10": 1.96, "r²SCAN": 1.93, "PBEsol": 1.73, "LDA": 1.76, "HSE06": 3.42}, "lowest_sites_found": [{"what": "anion vacancy", "bonded_sites": ["Hf", "Hf", "Zr"], "nearest_dopant_A": 3.5, "nearest_vacancy_A": 3.0}, {"what": "anion vacancy", "bonded_sites": ["Hf", "La", "Zr"], "nearest_dopant_A": 2.1, "nearest_vacancy_A": 3.0}]}, "monoclinic (P2₁/c)": {"search": "PET-MAD relaxed 363 starts, of which 126 kept this phase, and r²SCAN+rVV10 refined 16.", "r²SCAN+rVV10": {"a_b_c_A": [5.349, 5.214, 5.275], "angles_deg": [90.0, 90.0, 97.6], "volume_per_cation_site_A3": 36.46, "by_element": {"La": {"coordination": 6.7, "bond_A": 2.398, "bader_charge_e": 2.15}, "Hf": {"coordination": 6.4, "bond_A": 2.123, "bader_charge_e": 2.7}, "Zr": {"coordination": 6.5, "bond_A": 2.144, "bader_charge_e": 2.68}, "Ce": {"coordination": 6.5, "bond_A": 2.273, "bader_charge_e": 2.38}, "O": {"coordination": 3.2, "bond_A": 2.156, "bader_charge_e": -1.34}}}, "r²SCAN": {"a_b_c_A": [5.376, 5.237, 5.28], "angles_deg": [90.0, 90.0, 97.8]}, "PBEsol": {"a_b_c_A": [5.347, 5.215, 5.262], "angles_deg": [90.0, 90.0, 98.0]}, "LDA": {"a_b_c_A": [5.294, 5.17, 5.225], "angles_deg": [90.0, 90.0, 97.9]}, "gap_eV": {"r²SCAN+rVV10": 2.24, "r²SCAN": 2.21, "PBEsol": 1.99, "LDA": 2.04, "HSE06": 3.78}, "last_filled_and_first_empty_levels'_shifts_from_the_polar_phase_eV": {"HSE06": [-0.12, 0.25]}, "lowest_sites_found": [{"what": "anion vacancy", "bonded_sites": ["Ce", "Hf", "Zr"], "nearest_dopant_A": 2.1, "nearest_vacancy_A": 8.7}, {"what": "anion vacancy", "bonded_sites": ["Hf", "Hf", "La"], "nearest_dopant_A": 2.2, "nearest_vacancy_A": 8.7}]}, "antipolar orthorhombic (Pbca)": {"search": "PET-MAD relaxed 267 starts, of which 186 kept this phase, and r²SCAN+rVV10 refined 8.", "r²SCAN+rVV10": {"a_b_c_A": [5.271, 5.151, 5.178], "volume_per_cation_site_A3": 35.15, "by_element": {"La": {"coordination": 7.0, "bond_A": 2.418, "bader_charge_e": 2.15}, "Hf": {"coordination": 6.6, "bond_A": 2.134, "bader_charge_e": 2.72}, "Zr": {"coordination": 6.6, "bond_A": 2.15, "bader_charge_e": 2.68}, "Ce": {"coordination": 7.4, "bond_A": 2.324, "bader_charge_e": 2.4}, "O": {"coordination": 3.3, "bond_A": 2.165, "bader_charge_e": -1.35}}}, "r²SCAN": {"a_b_c_A": [5.284, 5.164, 5.192]}, "PBEsol": {"a_b_c_A": [5.258, 5.142, 5.168]}, "LDA": {"a_b_c_A": [5.214, 5.103, 5.127]}, "gap_eV": {"r²SCAN+rVV10": 2.07, "r²SCAN": 2.05, "PBEsol": 1.86, "LDA": 1.89, "HSE06": 3.54}, "last_filled_and_first_empty_levels'_shifts_from_the_polar_phase_eV": {"HSE06": [-0.1, 0.02]}, "lowest_sites_found": [{"what": "anion vacancy", "bonded_sites": ["Hf", "Hf", "Zr"], "nearest_dopant_A": 3.5, "nearest_vacancy_A": 3.0}, {"what": "anion vacancy", "bonded_sites": ["Hf", "La", "Zr"], "nearest_dopant_A": 2.1, "nearest_vacancy_A": 3.0}]}, "tetragonal (P4₂/nmc)": {"search": "PET-MAD relaxed 251 starts, of which 186 kept this phase, and r²SCAN+rVV10 refined 18.", "r²SCAN+rVV10": {"a_b_c_A": [5.218, 5.176, 5.181], "volume_per_cation_site_A3": 34.98, "by_element": {"La": {"coordination": 7.7, "bond_A": 2.441, "bader_charge_e": 2.15}, "Hf": {"coordination": 6.6, "bond_A": 2.132, "bader_charge_e": 2.72}, "Zr": {"coordination": 6.7, "bond_A": 2.163, "bader_charge_e": 2.69}, "Ce": {"coordination": 7.1, "bond_A": 2.309, "bader_charge_e": 2.41}, "O": {"coordination": 3.4, "bond_A": 2.173, "bader_charge_e": -1.35}}, "rms_shift_from_the_pure_phase_A": 0.36, "share_of_Hf_and_Zr_with_eight_bonds_of_those_that_vacancies_allow": 0.36}, "r²SCAN": {"a_b_c_A": [5.235, 5.19, 5.194]}, "PBEsol": {"a_b_c_A": [5.205, 5.165, 5.171]}, "LDA": {"a_b_c_A": [5.139, 5.126, 5.131]}, "gap_eV": {"r²SCAN+rVV10": 1.97, "r²SCAN": 1.95, "PBEsol": 1.77, "LDA": 1.75, "HSE06": 3.54}, "last_filled_and_first_empty_levels'_shifts_from_the_polar_phase_eV": {"HSE06": [0.05, 0.17]}, "lowest_sites_found": [{"what": "anion vacancy", "bonded_sites": ["Hf", "Hf", "Zr", "Zr"], "nearest_dopant_A": 4.1, "nearest_vacancy_A": 7.4}, {"what": "anion vacancy", "bonded_sites": ["Hf", "Hf", "Hf", "La"], "nearest_dopant_A": 2.1, "nearest_vacancy_A": 7.4}]}, "non-polar orthorhombic (Pbcn)": {"search": "PET-MAD relaxed 387 starts, of which 0 kept this phase, and r²SCAN+rVV10 refined 2.", "not_found": "In r²SCAN+rVV10 it relaxed to a structure nearer to the tetragonal phase. It ended 0.35 Å rms from the pure tetragonal phase, with 3 atoms over 0.7 Å from its sites, and 22% of the way to the antipolar phase. That end lies at -11.9 meV per formula unit from the polar phase."}}, "r²SCAN+rVV10_structure_of_the_polar_phase": {"cell_A": [[10.554, 0.0, 0.0], [0.0, 10.338, 0.0], [0.0, 0.0, 10.346]], "fractional_positions": {"La": "0.0000 0.0165 0.0098; 0.5012 0.4934 0.5166; 0.5001 0.7492 0.7632; 0.7475 0.5025 0.2473", "Hf": "0.0136 0.0049 0.4946; 0.9794 0.2436 0.7379; 0.0113 0.5148 0.5002; 0.9896 0.7455 0.2479; 0.2608 0.2384 0.4966; 0.2640 0.7485 0.5048; 0.4834 0.2371 0.7478; 0.4913 0.5060 0.0028; 0.4875 0.7413 0.2537; 0.7337 0.0126 0.7395; 0.7512 0.2409 0.9912; 0.7635 0.2354 0.4870; 0.7636 0.7372 0.9951", "Zr": "0.0078 0.2561 0.2669; 0.0143 0.5190 0.9869; 0.9814 0.7521 0.7478; 0.2405 0.0057 0.2533; 0.2281 0.0134 0.7463; 0.2665 0.2432 0.9872; 0.2319 0.5144 0.7466; 0.2612 0.7514 0.0034; 0.5235 0.0024 0.0076; 0.5063 0.0055 0.5027; 0.7374 0.9847 0.2712; 0.7552 0.5033 0.7451; 0.7638 0.7366 0.5003", "Ce": "0.2407 0.5027 0.2524; 0.4995 0.2416 0.2463", "O": "0.1554 0.1600 0.1383; 0.1174 0.1357 0.3803; 0.1257 0.1513 0.6224; 0.1127 0.1647 0.8682; 0.0515 0.4168 0.1625; 0.1395 0.3838 0.4151; 0.0699 0.4105 0.6748; 0.1688 0.4098 0.9239; 0.1285 0.6535 0.1194; 0.1135 0.6443 0.3767; 0.1282 0.6443 0.6186; 0.1135 0.6473 0.8673; 0.0756 0.9117 0.1958; 0.1781 0.9090 0.4322; 0.0603 0.9155 0.6693; 0.1821 0.9071 0.9141; 0.3916 0.1070 0.1177; 0.3653 0.1079 0.3768; 0.3776 0.1194 0.6188; 0.3625 0.1098 0.8679; 0.3605 0.3689 0.1274; 0.3779 0.3547 0.3795; 0.3317 0.3580 0.6468; 0.4211 0.3507 0.8972; 0.3885 0.6163 0.1296; 0.3601 0.6239 0.3766; 0.3629 0.6184 0.6351; 0.3548 0.6059 0.8892; 0.3176 0.8423 0.1849; 0.4303 0.8449 0.4284; 0.3129 0.8634 0.6645; 0.4272 0.8468 0.9552; 0.6629 0.1151 0.1226; 0.6170 0.1195 0.3769; 0.6367 0.1571 0.6217; 0.6097 0.1455 0.8784; 0.6297 0.3745 0.0796; 0.6416 0.3589 0.3884; 0.5940 0.3937 0.7139; 0.6232 0.6536 0.1214; 0.6223 0.6482 0.3755; 0.6528 0.6312 0.6287; 0.6299 0.5926 0.8891; 0.5703 0.9059 0.1862; 0.6748 0.8996 0.4356; 0.5656 0.9392 0.6766; 0.6724 0.8935 0.9082; 0.8894 0.2084 0.1194; 0.8706 0.1144 0.3634; 0.8813 0.1080 0.6141; 0.8521 0.1254 0.8593; 0.8969 0.3658 0.3931; 0.8324 0.3504 0.6379; 0.8755 0.3750 0.8990; 0.8899 0.6240 0.1140; 0.8788 0.6227 0.3805; 0.8893 0.6121 0.6255; 0.8671 0.6168 0.8691; 0.8295 0.8571 0.1543; 0.9172 0.8598 0.4064; 0.8131 0.8490 0.6662; 0.9175 0.8412 0.9090"}}, "notes_on_the_results": {"doubts": ["The cell that is listed as the polar phase is strongly distorted, and lies 36% of the way to the tetragonal phase. The other energies count from it.", "The cell that is listed as the antipolar phase is strongly distorted, and lies 25% of the way to the polar phase.", "The cell that is listed as tetragonal is so only on average. It has distorted with the cell's own period, and only 36% of the Hf and Zr that could have eight bonds keep them. An undistorted tetragonal phase would lie higher."]}, "run_times": ["one phase's search with PET-MAD, and its r²SCAN+rVV10 relaxations in our DFT code, 20 runs (94 atoms): 724 to 6,241 s each on 8 vCPUs (AMD EPYC, Intel Xeon).", "tighter r²SCAN+rVV10 relaxations of the phases in our DFT code, 12 runs (94 atoms): 82 to 442 s each on 8 vCPUs (Intel Xeon).", "r²SCAN+rVV10 single points in our DFT code, with a search for lower electronic states and Bader charges (94 atoms): 1,561 s on 8 vCPUs (AMD EPYC).", "the phases, bands and saddle relaxed again in r²SCAN, in our DFT code, with steps from PET-MAD (94 atoms): 272 s on 8 vCPUs (AMD EPYC).", "tighter r²SCAN relaxations of the phases in our DFT code (94 atoms): 681 s on 8 vCPUs (Intel Xeon).", "r²SCAN single points in our DFT code, with a search for lower electronic states (94 atoms): 749 s on 8 vCPUs (Intel Xeon).", "the phases, bands and saddle relaxed again in PBEsol, in our DFT code, with steps from PET-MAD (94 atoms): 259 s on 8 vCPUs (AMD EPYC).", "tighter PBEsol relaxations of the phases in our DFT code (94 atoms): 464 s on 8 vCPUs (Intel Xeon).", "PBEsol single points in our DFT code, with a search for lower electronic states (94 atoms): 490 s on 8 vCPUs (Intel Xeon).", "the phases, bands and saddle relaxed again in LDA, in our DFT code, with steps from PET-MAD (94 atoms): 672 s on 8 vCPUs (Intel Xeon).", "tighter LDA relaxations of the phases in our DFT code (94 atoms): 233 s on 8 vCPUs (AMD EPYC).", "LDA single points in our DFT code, with a search for lower electronic states (94 atoms): 633 s on 8 vCPUs (Intel Xeon).", "HSE06 single points in our DFT code, with a search for lower electronic states (94 atoms): 3,908 s on 16 vCPUs (Intel Xeon).", "r²SCAN+rVV10 single points in our DFT code, with a search for lower electronic states, 2 runs (94 atoms): 326 to 529 s each on 8 vCPUs (Intel Xeon)."]}